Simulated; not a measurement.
{"formula": "Ta5VSn2", "space_group": "P-4m2", "property": "magnetic ground state among collinear orders", "method": {"name": "r²SCAN", "program": "dft", "known_error": "On metals of V to Ni other than oxides and halides in our tests, it told rightly whether a magnet has a net moment or is an antiferromagnet in 82 of 96, made strong magnets' net moments 14% too large on average, and gave moments to 13 of 22 that have no magnetic order. Its competing phases and elements may have used any of our builds. Put on one zero, their energies agreed within 0.13 meV per atom in nine of ten, but about one magnetic run in fifty ended in another state."}, "notes": ["The moments are spins alone, and a site's is that within a sphere whose radius is about 0.4 of its atom's shortest bond.", "A label such as Ta1 counts that element's sites, in the structure's order.", "The values with spin–orbit coupling rest on a further run, with no atom moved and the spins started along c. All the others leave it out.", "r²SCAN puts grey tin, the reference for Sn, about 0.1 eV per atom too far below white tin, the metal (against the real difference in Mehl et al., arXiv:2010.07168). So a metal's formation energy can be about 0.1 eV too high for each Sn atom, as our fit to measured intermetallics also finds, with a wide scatter. That changes its energy above the hull only where elemental Sn is a competing phase.", "Plain r²SCAN's moments in the antiferromagnetic metals that we tested were about right where the measured ones are large, but 1 to 2 μB too high where those are about 2 μB or less. Plain r²SCAN also gives moments, small or large, to many metals that have no magnetic order."], "caution": "Some of these results are doubtful; see the notes after them.", "values": {"magnetic_order": "antiferromagnetic", "kind_of_order_is_decided_in_this_method": true, "net_moment_μB_per_formula_unit": 0.0, "site_moments_μB": {"Ta1": [0.12, -0.12], "V": [1.32, -1.32]}, "with_spin_orbit": {"sizes_of_spin_moments_μB": {"V": 1.32}}, "without_it_on_the_same_k_points": {"sizes_of_spin_moments_μB": {"V": 1.33}}, "list_of_orders": [{"order": "the ground state's order (spins opposed in none of the V–V pairs at 5.22 Å and all at 5.26 Å)", "energy_meV_per_magnetic_atom": -12.9}, {"order": "parallel spins", "energy_meV_per_magnetic_atom": 0}, {"order": "spins opposed in none of the V–V pairs at 5.22 Å and half at 5.26 Å", "energy_meV_per_magnetic_atom": 4.1}, {"order": "spins opposed in all of the V–V pairs at 5.22 Å and all at 5.26 Å (1.0 μB on V)", "energy_meV_per_magnetic_atom": 18.8}]}, "structure": {"cell": {"a": 5.26, "c": 5.24}, "sites": [["Ta", "1a", 0, 0, 0], ["Ta", "4k", 0.2501, 0.5, 0.2414], ["V", "1d", 0, 0, 0.5], ["Sn", "2g", 0, 0.5, 0.7409]], "relaxed_in": "r²SCAN", "starting_structure": "a calculated one from the Open Quantum Materials Database"}, "ground_state": {"method": "r²SCAN", "program": "dft", "energy_above_hull_meV_per_atom": 28}, "notes_on_the_results": {"notes": ["By their coarse meshes of k-points, the list's energies can be several meV off.", "Spins are parallel out to 5.24 Å, and opposed in all of the V–V pairs at 5.26 Å and in 2/3 at 7.43 Å. The spins form alternating (110) layers, 3.7 Å apart.", "This is the lowest state found from seven collinear starts. The list's distances and energies, per V, are from rougher runs with fewer k-points, on the structure relaxed from parallel spins. With the two compared states relaxed and with the full k-points, this state lies 15.0 meV per V below parallel spins. The list leaves out further states, from +41 up."]}}